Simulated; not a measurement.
{"formula": "Ba4RhCu2Zn", "space_group": "P-6m2", "property": "electric field gradients and quadrupole couplings", "method": {"name": "r²SCAN+rVV10", "program": "dft", "known_error": "In our tests on 74 crystals, 83 quadrupole couplings of various elements lay typically 10% from the measured ones, and within 25% four times in five, though small ones can be far off."}, "notes": ["The gradients are for atoms at rest. Vzz is the tensor's principal value of largest size. A coupling is the size of eQVzz/h, for the isotope's tabulated quadrupole moment Q (Stone, IAEA, INDC(NDS)-0833, 2021). A site's number counts its element's sites in the structure's order."], "caution": "Some of these results are doubtful; see the notes after them.", "values": {"sites": {"Ba1": {"Vzz_1e21_V_per_m2": -5.4, "asymmetry": 0.0, "isotope": "137Ba", "quadrupole_coupling_size_MHz": 30.8, "highest_NQR_line_MHz": 15.4}, "Ba2": {"Vzz_1e21_V_per_m2": -5.23, "asymmetry": 0.0, "isotope": "137Ba", "quadrupole_coupling_size_MHz": 29.9, "highest_NQR_line_MHz": 14.9}, "Rh": {"Vzz_1e21_V_per_m2": 5.77, "asymmetry": 0.0}, "Cu1": {"Vzz_1e21_V_per_m2": 5.18, "asymmetry": 0.0, "Vzz_axis": "along c", "isotope": "63Cu", "quadrupole_coupling_size_MHz": 27.6, "highest_NQR_line_MHz": 13.8}, "Cu2": {"Vzz_1e21_V_per_m2": 4.44, "asymmetry": 0.0, "Vzz_axis": "along c", "isotope": "63Cu", "quadrupole_coupling_size_MHz": 23.6, "highest_NQR_line_MHz": 11.8}, "Zn": {"Vzz_1e21_V_per_m2": 4.51, "asymmetry": 0.0, "isotope": "67Zn", "quadrupole_coupling_size_MHz": 13.3, "highest_NQR_line_MHz": 3.99}}}, "structure": {"cell": {"a": 4.407, "c": 16.93}, "sites": [["Ba", "2g", 0, 0, 0.3716], ["Ba", "2h", "1/3", "2/3", 0.1191], ["Rh", "1a", 0, 0, 0], ["Cu", "1e", "2/3", "1/3", 0], ["Cu", "1f", "2/3", "1/3", 0.5], ["Zn", "1d", "1/3", "2/3", 0.5]], "relaxed_in": "r²SCAN+rVV10", "starting_structure": "a calculated one from the Open Quantum Materials Database"}, "ground_state": {"method": "r²SCAN+rVV10", "program": "dft", "energy_above_hull_meV_per_atom": 39, "magnetic_order": "none"}, "notes_on_the_results": {"notes": ["By Löwdin's projections, Cu1's d orbitals hold 9.73 electrons, and dxy + dx²−y² − (dxz + dyz)/2 − dz² is −0.04, with z along the axis of Vzz; Cu2's d orbitals hold 9.79 electrons, and dxy + dx²−y² − (dxz + dyz)/2 − dz² is 0.00, with z along the axis of Vzz. These counts move charge from anions to cations, so they compare only between sites with like neighbours, and to about 0.03 electron. A positive imbalance makes Vzz more positive, but uneven p orbitals, which aren't counted, often outweigh it.", "At Ba1, Ba2, Rh and Zn, a coarser mesh of k-points may change the gradient by up to a quarter, or by 0.04 × 10²¹ V/m² where it is small."]}, "run_times": {"this_property": ["r²SCAN+rVV10 single point with electric field gradients, 2 runs (8 atoms): 38 s (1,805 k-points) and 42 s (900 k-points) on 16 vCPUs (Intel Xeon).", "r²SCAN+rVV10 single point (8 atoms, 363 k-points): 57 s on 4 vCPUs (Intel Xeon).", "Together these used 25 vCPU-minutes."]}}